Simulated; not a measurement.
{"formula": "EuPd3S4", "space_group": "Pm-3n", "property": "relaxed structure and formation energy", "method": {"name": "r²SCAN", "program": "dft", "known_error": "On compounds other than oxides and halides in our tests, it missed measured formation enthalpies by 0.06 eV per atom and volumes by 1.6% on average. Its competing phases and elements may have used one too. Put on one zero, their energies agreed within 0.13 meV per atom in nine of ten, but about one magnetic run in fifty ended in another state."}, "notes": ["A learned potential took the relaxation's first steps, and DFT finished it. No distortion of lower symmetry was looked for, except any that an order of spins or orbitals brings, so the crystal may be unstable against one.", "The hull is built from a list of measured and predicted phases of these elements, in the same method. Most of those were relaxed by a learned potential and then loosely by DFT, which in a few left the potential's cell as it was.", "In our tests the cohesive energies of 22 transition metals missed by 0.4 eV per atom on average, and a compound carries its elements' errors in proportion.", "The states at the Fermi level are averaged over about 0.1 eV.", "Our list of phases has no other structure of this formula, so none was compared.", "r²SCAN puts Eu's filled 4f levels too high, which narrows the gap of a compound of divalent Eu or closes it, and its volume can be 5% too small.", "r²SCAN can choose the wrong magnetic order in a metal."], "values": {"formation_energy_eV_per_atom": -1.003, "energy_above_hull_meV_per_atom": 0, "cohesive_energy_eV_per_atom": 4.29, "band_gap_eV": 0.0, "states_at_fermi_level_per_eV_per_atom": 0.65, "unenhanced_sommerfeld_coefficient_mJ_per_K2_per_mol_of_atoms": 1.52, "density_g_per_cm3": 6.59, "volume_Å3_per_atom": 18.87, "magnetic_order": "ferromagnetic", "kind_of_order_is_decided_in_this_method": true, "net_moment_μB_per_formula_unit": 6.57, "dimensions_of_bonding": 3, "is_polar": false, "nearest_neighbours_Å": {"Pd–S": 2.37, "Eu–S": 2.9}, "neighbours": {"Eu": "8 S at 2.90 Å [EuS₈ cube]", "Pd": "4 S at 2.37 Å [PdS₄ square]", "S": "3 Pd at 2.37 Å and 2 Eu at 2.90 Å"}, "shortest_distances_of_other_pairs_Å": {"Pd–Pd": 3.35, "Eu–Pd": 3.75}, "lowest_mixture_of_other_formulas": [{"formula": "PdS", "space_group": "P4_2/m", "share_of_atoms": 0.75, "formation_energy_eV_per_atom": -0.467, "structure_is_from": "the Materials Project"}, {"formula": "EuS", "space_group": "Fm-3m", "share_of_atoms": 0.25, "formation_energy_eV_per_atom": -2.456, "structure_is_from": "the Materials Project"}], "energy_above_that_mixture_meV_per_atom": -39}, "measured": ["Measured on EuPd3S4 (Pm-3): saturation moment per atom 0.4625 μB (in a saturating field, magnetisation below 3 K)."], "structure": {"cell": {"a": 6.708}, "sites": [["Eu", "2a", 0, 0, 0], ["Pd", "6c", 0.25, 0, 0.5], ["S", "8e", 0.25, 0.25, 0.25]], "relaxed_in": "r²SCAN", "before_relaxation": {"source": "a calculated one from the Materials Project", "space_group": "Pm-3n", "cell": {"a": 6.71}, "sites": [["Eu", "2a", 0, 0, 0], ["Pd", "6c", 0.25, 0, 0.5], ["S", "8e", 0.25, 0.25, 0.25]]}}, "notes_on_the_results": {"notes": ["The formation energy is relative to distorted bcc Eu (antiferromagnetic in r²SCAN), fcc Pd (ferromagnetic in r²SCAN, unlike the real metal; the moments lower it by about 10 meV per atom) and orthorhombic S₈.", "The relaxed crystal is itself among the listed phases, one from the Materials Project, and the Materials Project or the COD lists a sample in its space group."]}, "run_times": {"relaxation_and_ground_state": ["r²SCAN single point, 7 runs (16 atoms, spin-polarised): from 13 s (54 k-points, light settings) to 34 s (256 k-points, light settings) on 4 vCPUs (AMD EPYC), summing to 2.4 min.", "r²SCAN single point, 8 runs (spin-polarised): from 11 s (16 atoms, 256 k-points, light settings) to 99 s (32 atoms, 216 k-points) on 16 vCPUs (AMD EPYC), summing to 5.7 min.", "r²SCAN relaxation (16 atoms, 128 k-points, spin-polarised, 4 steps): 13 s on 16 vCPUs (AMD EPYC).", "r²SCAN single point with band energies (16 atoms, 432 k-points, bands at 48 k-points, spin-polarised): 29 s on 16 vCPUs (AMD EPYC).", "Together these used 1.9 vCPU-hours."]}}